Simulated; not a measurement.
{"formula": "OsSb2", "space_group": "Pnnm", "property": "an insulator's gap by GW with its levels iterated, and r²SCAN's screening held", "method": {"name": "evGW₀, starting from the crystal as relaxed in r²SCAN", "program": "VASP 6.6.1; our DFT code", "as_run": ["evGW₀, by VASP on top of our DFT code's G₀W₀, on the structure that r²SCAN relaxed in our DFT code, without spin–orbit coupling or phonons. The levels in G are iterated, while the orbitals and the screening stay r²SCAN's."], "by_quantity": ["band gap, least direct gap: evGW₀"], "in_general": "The quasiparticle levels are put back into the Green's function until they reproduce themselves, while the orbitals and the screening stay r²SCAN's. That suits s and p semiconductors, and fails where r²SCAN's bands are poor. Spin–orbit coupling and phonons are left out. On nine simple solids it missed measured gaps, with phonons' effect removed, by 0.1 eV on average and 0.4 at worst. Our DFT code calculates the first step and VASP the further cycles. Our own scripts extrapolate the first step in plane waves and k-points, add the cycles' change, and interpolate onto denser bands."}, "notes": ["evGW₀, by VASP on top of our DFT code's G₀W₀, on the structure that r²SCAN relaxed in our DFT code, without spin–orbit coupling or phonons. The levels in G are iterated, while the orbitals and the screening stay r²SCAN's."], "structure": {"cell": {"a": 5.967, "b": 6.723, "c": 3.243}, "sites": [["Os", "2a", 0, 0, 0], ["Sb", "4g", 0.1819, 0.3589, 0]], "relaxed_in": "r²SCAN", "starting_structure": "a measured one from the Crystallography Open Database"}, "values": {"band_gap_by_evGW₀_in_eV": 0.78, "least_direct_gap_by_evGW₀_in_eV": 1.12}, "notes_on_the_results": {"notes": ["Band gap by evGW₀: 0.78 eV, indirect, from the zone-boundary point k = (0.5, 0.5, 0.5) to a point near k = (0, 0, 0.25). The least direct gap is 1.12 eV, at a point near k = (0, 0.23, 0.25). Here k is in the reciprocal axes of the conventional cell.", "Between the two edge states r²SCAN gives a gap of 0.50 eV, one step of GW from it gives 0.72 and evGW₀ gives 0.78.", "One step keeps only the share Z of the correction, 0.79 at the top and 0.76 at the bottom, and iterating the levels restores part of the rest.", "Convergence: the first step is our DFT code's, extrapolated in its k-mesh and basis, with a remainder that is fitted to higher cutoffs in small cells. What the cycles add to it is VASP's, on 32 k-points with the screening cut off at 100 eV. The numerical error is about ±0.09 eV, its largest part from the first step's extrapolations.", "Spin–orbit coupling widens r²SCAN's gap by 0.06 eV, which isn't included."], "on_the_method": {"caveats": ["The numerical error is about ±0.09 eV, its largest part from the first step's extrapolations."], "uncertainty_of_the_calculation": {"band gap": "0.09 eV"}}}, "run_times": {"this_calculation": ["Our DFT code, G₀W₀@r²SCAN quasiparticle energies with their ground state, 5 runs (6 atoms): from 7 s (6 k-points, 341 bands, 100 eV screening cutoff) to 47 s (6 k-points, 1,296 bands, 260 eV screening cutoff) on 4 vCPUs (Intel Xeon), summing to 1.9 min.", "Our DFT code, G₀W₀@r²SCAN quasiparticle energies with their ground state (6 atoms, 128 k-points, 341 bands, 100 eV screening cutoff): 17 s on 16 vCPUs (AMD EPYC).", "Our DFT code, r²SCAN single point with band energies, 2 runs (6 atoms, 168 k-points): 9 s (bands at 2 k-points) and 10 s (bands at 38 k-points) on 4 vCPUs (Intel Xeon).", "Our DFT code, r²SCAN+SOC single point with band energies (6 atoms, 108 k-points, with a search for the band edges over many further k-points): 9 s on 16 vCPUs (AMD EPYC)."]}}